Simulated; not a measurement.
{"material": "amorphous SiO₂/largely crystalline HfO₂ with an oxide layer of 50% Bi and 50% Sn, at 3.6×10¹⁴ cations/cm²", "family": "thinner and thicker dipole layers between amorphous silica and largely crystalline hafnia", "design": {"dopant": "Bi", "codopant": "Sn", "share": 50, "cations": 4}, "added_cations_1e14_per_cm2": {"Bi": 1.81, "Sn": 1.81}, "method": "Learned potentials made this structure. NEP89 quenched the two films, and PET-MAD relaxed them, and then, with every mass set to 25 u, melted the middle of the stack at 5000 K, held it at 3200 K for 4.5 ps, cooled it to 1400 K in 9 ps and then to 100 K, and relaxed it. r²SCAN at 500 eV (PAW, Γ point, dipole correction) then relaxed it for up to 12 steps, towards 0.12 eV/Å. Atoms tagged 0 stayed where the potentials put them, and those tagged 2 moved as one body. The undoped stacks' and crystalline oxides' values were calculated beforehand in the DFT code, with the same PAW files. A threshold shift is the vacuum step of a blank, which is the same stack with a layer of HfO₂, less this stack's. The blank's layer has as many cations as this one. What HSE06 adds to the blank is taken from a blank with eight. No cell was tested for whether bonds still join the silica to the hafnia.", "check_against_measurements": "At this dose the method failed its check. With La, Al and Y, mean shifts from the blank were 0.165 V off, where predicting no shift gives 0.166, though the three came out in the measured order. From the stack with no layer, which wasn't the check's zero, they were 0.05 V off. The measured values were interpolated or scaled from other doses, and the other elements and quantities are unchecked at this one. No measured shift was compared for Bi. No measured shift was compared for Sn.", "limits": "There is no silicon channel, gate metal or fixed charge, and the layer was put at the interface by hand. The potentials have no explicit long-range electrostatics. PET-MAD's energies favour large dipoles more than r²SCAN's do, so it probably exaggerates differences between layers. The slab's free faces can set its gap. The melt's height is fixed by an assumed volume for each oxide, which the added thickness mostly repeats.", "note": "This is one small glass. Its step scatters from glass to glass by 0.6 to 1.2 V, depending on the layer, so only the mean of many is a prediction. A state's shares are as the DFT code divides it among the atoms, and another division would give other shares.", "zero_of_the_shifts": "The blank only adds HfO₂ to HfO₂, which should shift nothing, yet its vacuum step lies 0.21 ± 0.05 V from that of the stack with no layer, for an unknown cause. So the zero of these shifts is unsure by about that much, and those from the blank were mostly more negative than the measured ones. This layer's mean shift is negative from the blank and positive from the stack with no layer, so the calculation doesn't show which way it moves a threshold.", "threshold_shift_of_all_cells_V": {"mean": -0.192, "standard_error": 0.061, "cells": 123, "mean_from_the_stack_with_no_layer": 0.01}, "r2SCAN": {"vacuum_step_hafnia_less_silica_eV": -1.115, "slab_gap_eV": 3.3, "highest_filled_state_shares": {"O": 0.84, "Si": 0.0, "Hf": 0.03, "Bi": 0.12, "Sn": 0.01}, "lowest_empty_state_shares": {"O": 0.52, "Si": 0.02, "Hf": 0.13, "Bi": 0.04, "Sn": 0.28}, "threshold_shift_V": 0.354, "largest_force_left_eV_per_angstrom": 0.038, "dopants": {"Bi": {"effective_coordination_number": 4.02, "oxygen_bond_angstrom": 2.227, "share_of_its_oxygens_on_Si": 0.0, "share_of_its_oxygens_on_Hf": 0.88}, "Sn": {"effective_coordination_number": 4.68, "oxygen_bond_angstrom": 2.02, "share_of_its_oxygens_on_Si": 0.1, "share_of_its_oxygens_on_Hf": 0.8}}, "Si_O_Si_bridges": 46, "oxygens_on_one_Si": 4, "O_O_bonds": 0}, "structure_from_the_learned_potentials": {"cell_angstrom": [10.5, 10.5, 28.0], "elements": "O Si O O O Si Si Si Si O O Si O O Si O O Si O O O Si O O O O O Si Si Si O O O O O Si O Si O Si O O O Si Si O O O Si Si O O Si O Si O O O O O O Si O O Si O O O O O O Si Hf O O Hf O Hf O Hf O O Hf O Hf O O O O O Hf Hf Hf O O Hf O O O Hf O Hf O Hf O O O O Hf Hf Hf Hf O Hf O O O Hf O O O O O Hf O Hf O O O O Hf O O O O Hf O O O O O Hf O O Bi O O Sn Sn O O O O O Bi", "tags": "00010110100001111010110111100011010001011100000110011110100001100101011122221121112222111111222122112222111122111222211221212211111221112122221111111111111", "positions_angstrom": [[9.705, 2.914, 5.298], [5.353, 4.503, 6.708], [2.316, 9.972, 5.822], [6.194, 3.587, 10.602], [0.91, 6.389, 7.638], [9.181, 6.175, 12.235], [5.338, 0.234, 13.049], [0.956, 6.766, 6.039], [1.55, 7.157, 11.653], [6.154, 0.969, 7.904], [7.594, 1.298, 5.736], [10.492, 2.656, 8.448], [0.578, 3.699, 7.352], [7.534, 8.625, 10.116], [4.946, 2.638, 11.068], [1.494, 7.288, 10.033], [2.362, 10.145, 10.183], [9.18, 1.547, 6.074], [5.448, 10.014, 9.97], [6.654, 5.392, 6.329], [1.156, 3.729, 11.704], [2.501, 10.096, 11.805], [1.204, 1.643, 8.826], [1.526, 0.61, 12.531], [8.346, 6.694, 13.532], [5.439, 1.724, 12.323], [9.22, 4.536, 12.181], [7.882, 5.614, 7.335], [3.874, 9.891, 6.359], [2.011, 6.292, 8.824], [0.178, 6.775, 12.401], [6.319, 6.218, 9.952], [5.508, 2.968, 6.191], [2.602, 5.954, 11.967], [10.183, 0.298, 5.725], [0.75, 9.684, 6.288], [4.953, 0.424, 5.656], [7.658, 7.12, 9.658], [9.308, 1.839, 7.673], [2.464, 4.518, 11.185], [10.266, 10.486, 10.172], [3.752, 3.626, 11.5], [0.666, 5.363, 5.216], [6.073, 1.426, 6.338], [3.725, 6.947, 6.521], [9.153, 5.271, 6.49], [5.13, 4.514, 8.33], [2.271, 4.872, 9.586], [10.103, 3.434, 11.372], [10.303, 4.247, 6.031], [4.221, 5.457, 6.064], [9.936, 3.414, 9.76], [1.074, 0.078, 9.252], [7.834, 0.597, 10.745], [6.307, 4.677, 9.428], [3.804, 10.355, 7.923], [9.605, 2.008, 11.931], [2.442, 7.147, 5.585], [4.506, 8.368, 6.284], [0.769, 9.697, 7.921], [0.193, 8.203, 5.822], [6.809, 9.854, 10.817], [6.428, 9.715, 12.385], [7.91, 7.113, 7.985], [4.909, 0.551, 8.873], [1.888, 8.61, 12.332], [7.689, 4.542, 8.556], [4.414, 1.816, 9.765], [3.37, 6.848, 8.118], [3.942, 10.14, 12.495], [8.771, 6.545, 10.695], [9.333, 0.476, 11.392], [0.859, 6.498, 22.346], [0.851, 2.496, 20.778], [0.859, 5.021, 20.962], [4.357, 1.244, 22.358], [2.067, 10.064, 15.245], [2.556, 10.224, 17.204], [2.609, 5.348, 22.778], [0.921, 2.403, 18.707], [2.474, 3.498, 14.877], [4.385, 3.853, 17.174], [6.107, 3.907, 21.252], [6.109, 0.096, 22.784], [0.856, 1.241, 22.357], [7.855, 10.275, 20.964], [9.498, 1.107, 18.688], [10.255, 1.19, 14.545], [2.555, 1.095, 18.802], [9.593, 3.647, 19.066], [6.074, 4.991, 17.575], [4.227, 2.361, 18.602], [7.858, 6.497, 22.348], [4.354, 7.745, 20.77], [0.857, 10.276, 20.956], [9.492, 4.811, 17.241], [2.606, 2.538, 22.732], [7.852, 2.498, 20.772], [0.841, 1.194, 16.953], [9.546, 10.081, 17.316], [6.11, 7.787, 22.726], [7.857, 1.246, 22.356], [4.358, 10.272, 20.969], [2.607, 3.906, 21.256], [4.125, 1.154, 16.838], [2.699, 8.868, 19.085], [4.379, 9.121, 17.06], [6.182, 6.328, 19.017], [6.107, 9.159, 21.254], [9.606, 9.162, 21.242], [5.76, 0.056, 16.678], [0.587, 9.932, 13.922], [5.673, 0.298, 14.633], [4.358, 6.492, 22.353], [2.601, 7.79, 22.723], [9.6, 2.542, 22.734], [7.853, 7.747, 20.763], [0.887, 7.546, 18.699], [2.471, 6.454, 18.281], [9.608, 5.352, 22.776], [4.357, 5.021, 20.963], [10.332, 6.211, 16.007], [9.608, 7.793, 22.713], [4.426, 7.669, 18.552], [4.354, 2.494, 20.773], [2.606, 9.158, 21.248], [6.134, 8.843, 19.069], [2.601, 3.567, 19.189], [9.655, 6.398, 18.626], [7.941, 0.922, 16.507], [7.8, 7.585, 18.65], [9.609, 0.098, 22.774], [6.108, 5.346, 22.776], [9.559, 3.485, 15.448], [9.436, 8.95, 19.084], [7.81, 2.247, 18.645], [2.603, 0.096, 22.777], [7.691, 3.674, 17.211], [7.857, 5.025, 20.961], [0.86, 7.747, 20.759], [6.104, 2.538, 22.727], [9.606, 3.909, 21.257], [6.048, 3.609, 19.158], [9.742, 9.1, 15.235], [2.834, 5.178, 16.392], [4.762, 6.415, 16.917], [7.932, 8.742, 16.942], [8.831, 7.348, 15.391], [0.909, 2.589, 15.448], [0.811, 9.033, 17.377], [6.104, 1.16, 18.398], [9.454, 9.959, 12.606], [7.742, 6.167, 16.783], [0.918, 3.871, 17.197], [8.3, 1.99, 14.666]]}, "structure_after_r2SCAN": {"cell_angstrom": [10.5, 10.5, 28.0], "elements": "O Si O O O Si Si Si Si O O Si O O Si O O Si O O O Si O O O O O Si Si Si O O O O O Si O Si O Si O O O Si Si O O O Si Si O O Si O Si O O O O O O Si O O Si O O O O O O Si Hf O O Hf O Hf O Hf O O Hf O Hf O O O O O Hf Hf Hf O O Hf O O O Hf O Hf O Hf O O O O Hf Hf Hf Hf O Hf O O O Hf O O O O O Hf O Hf O O O O Hf O O O O Hf O O O O O Hf O O Bi O O Sn Sn O O O O O Bi", "tags": "00010110100001111010110111100011010001011100000110011110100001100101011122221121112222111111222122112222111122111222211221212211111221112122221111111111111", "positions_angstrom": [[9.705, 2.914, 5.298], [5.353, 4.503, 6.708], [2.316, 9.972, 5.822], [6.182, 3.58, 10.617], [0.91, 6.389, 7.638], [9.109, 6.134, 12.111], [5.198, 0.186, 13.022], [0.956, 6.766, 6.039], [1.458, 7.12, 11.645], [6.154, 0.969, 7.904], [7.594, 1.298, 5.736], [10.492, 2.656, 8.448], [0.578, 3.699, 7.352], [7.491, 8.593, 10.141], [4.933, 2.633, 11.081], [1.45, 7.256, 10.033], [2.238, 10.127, 10.19], [9.18, 1.547, 6.074], [5.354, 9.926, 9.918], [6.654, 5.392, 6.329], [1.128, 3.598, 11.63], [2.331, 10.099, 11.81], [1.204, 1.643, 8.826], [1.242, 0.544, 12.467], [8.097, 6.601, 13.285], [5.391, 1.708, 12.35], [9.228, 4.515, 12.107], [7.882, 5.614, 7.335], [3.874, 9.891, 6.359], [2.011, 6.292, 8.824], [0.054, 6.836, 12.411], [6.319, 6.2, 9.965], [5.508, 2.968, 6.191], [2.453, 5.882, 12.0], [10.183, 0.298, 5.725], [0.75, 9.684, 6.288], [4.953, 0.424, 5.656], [7.641, 7.112, 9.63], [9.308, 1.839, 7.673], [2.41, 4.462, 11.17], [10.094, 10.569, 9.982], [3.739, 3.634, 11.502], [0.666, 5.363, 5.216], [6.073, 1.426, 6.338], [3.725, 6.947, 6.521], [9.153, 5.271, 6.49], [5.13, 4.514, 8.33], [2.268, 4.866, 9.581], [10.058, 3.376, 11.318], [10.303, 4.247, 6.031], [4.221, 5.457, 6.064], [9.904, 3.44, 9.714], [1.004, 0.092, 9.233], [7.628, 0.623, 10.632], [6.308, 4.661, 9.43], [3.804, 10.355, 7.923], [9.458, 1.97, 11.817], [2.442, 7.147, 5.585], [4.506, 8.368, 6.284], [0.769, 9.697, 7.921], [0.193, 8.203, 5.822], [6.7, 9.808, 10.784], [6.278, 9.673, 12.337], [7.91, 7.113, 7.985], [4.909, 0.551, 8.873], [1.8, 8.573, 12.299], [7.689, 4.542, 8.556], [4.418, 1.799, 9.784], [3.37, 6.848, 8.118], [3.772, 10.216, 12.461], [8.816, 6.498, 10.559], [9.151, 0.476, 11.208], [0.421, 6.242, 21.911], [0.413, 2.239, 20.343], [0.421, 4.765, 20.528], [3.919, 0.988, 21.924], [1.691, 9.88, 14.952], [2.196, 9.951, 16.881], [2.171, 5.091, 22.344], [0.524, 2.166, 18.302], [2.099, 3.153, 14.509], [3.98, 3.563, 16.735], [5.669, 3.651, 20.817], [5.671, -0.161, 22.35], [0.418, 0.984, 21.923], [7.417, 10.018, 20.529], [9.147, 0.872, 18.431], [9.723, 0.937, 14.301], [2.118, 0.858, 18.432], [9.141, 3.417, 18.609], [5.658, 4.721, 17.13], [3.83, 2.098, 18.205], [7.42, 6.24, 21.914], [3.916, 7.488, 20.336], [0.419, 10.02, 20.522], [9.101, 4.572, 16.852], [2.168, 2.281, 22.298], [7.414, 2.241, 20.338], [0.386, 0.954, 16.6], [9.197, 9.909, 17.006], [5.672, 7.531, 22.291], [7.418, 0.989, 21.922], [3.92, 10.016, 20.535], [2.169, 3.649, 20.822], [3.828, 0.771, 16.621], [2.274, 8.586, 18.675], [3.918, 8.758, 16.645], [5.733, 6.083, 18.579], [5.669, 8.902, 20.819], [9.168, 8.905, 20.808], [5.479, -0.403, 16.646], [0.206, 9.7, 13.668], [5.522, 0.137, 14.594], [3.92, 6.235, 21.919], [2.163, 7.534, 22.289], [9.162, 2.285, 22.3], [7.415, 7.49, 20.329], [0.428, 7.247, 18.243], [2.055, 6.183, 17.85], [9.17, 5.096, 22.342], [3.918, 4.764, 20.528], [10.0, 6.166, 15.866], [9.17, 7.536, 22.279], [3.937, 7.331, 18.108], [3.916, 2.237, 20.338], [2.168, 8.902, 20.814], [5.693, 8.654, 18.535], [2.196, 3.332, 18.756], [9.169, 6.121, 18.321], [7.598, 0.734, 16.362], [7.369, 7.306, 18.25], [9.17, -0.159, 22.339], [5.67, 5.089, 22.342], [9.237, 3.368, 15.032], [8.986, 8.686, 18.66], [7.431, 1.992, 18.23], [2.165, -0.161, 22.342], [7.278, 3.388, 16.691], [7.419, 4.768, 20.526], [0.422, 7.49, 20.325], [5.666, 2.282, 22.293], [9.167, 3.653, 20.823], [5.659, 3.374, 18.707], [9.349, 8.942, 14.962], [2.414, 4.875, 15.955], [4.343, 6.108, 16.465], [7.452, 8.529, 16.544], [8.446, 7.208, 15.146], [0.502, 2.294, 15.041], [0.411, 8.807, 17.036], [5.732, 0.88, 18.204], [9.218, 9.789, 12.262], [7.353, 5.921, 16.388], [0.53, 3.647, 16.783], [7.805, 1.886, 14.533]]}, "run_times": ["melt and quench of 2 cells with the learned potential PET-MAD, 64 runs (155 atoms): 1,879 to 5,284 s each on 4 vCPUs (AMD EPYC, Intel Xeon).", "r²SCAN relaxation, 128 runs (155 atoms): 81 to 1,087 s each on 16 vCPUs (AMD EPYC, Intel Xeon).", "HSE06 single point, 4 runs (155 atoms): 502 to 830 s each on 16 vCPUs (AMD EPYC, Intel Xeon)."]}